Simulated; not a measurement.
{"formula": "CaMg5Bi4", "space_group": "P-3m1", "property": "Seebeck coefficient against doping and temperature", "of": {"carriers": "electrons"}, "method": {"name": "Boltzmann equation at a constant relaxation time, on HSE06's bands with spin–orbit coupling, as our own script fitted them to its levels and r²SCAN's", "program": "The DFT code and BoltzTraP2 26.3.1", "known_error": "In our tests on five undoped semimetals at 300 K, it had the wrong sign in two, and missed the measured coefficients by 8 to 79 μV/K, while it gave another, Fe₂VAl, a false gap of about 1 eV. In later tests with the DFT code on ScAs and WSi₂, whose bands overlap by over 1 eV, it had the right signs, and missed their small coefficients by up to 7 μV/K. In our tests on 16 doped crystals with gaps under 1 eV in r²SCAN, it missed 66 measured coefficients by 20 μV/K in the median, and nine in ten by under 70. Our checks add no k-points between the lines that a note describes, so a value can occasionally be off by several times what they show, above all where many bands cross near an edge, as in a supercell."}, "notes": ["Each mass is that of one parabolic band with as many electrons and the same conductivity or Seebeck coefficient. Those are of the electrons alone, and count the undoped crystal's own among them.", "The values without an axis are for grains of all orientations side by side.", "While one sign of carrier conducts, the coefficient depends on how the relaxation time changes with energy, and not on its length. The second set of values has scattering in proportion to the density of states, which in doped crystals missed measurements by more, nearly always falling short, and sometimes had the wrong sign. Among undoped semimetals it had the measured sign in CoSi, NbP, NbAs, TaAs and ScAs, but on r²SCAN's bands not in Fe₂VAl.", "The highest power factor is sought among the dopings of 10¹⁷ to 10²¹ per cm³ that give the coefficient the carriers' own sign, and leave the Fermi level within 0.5 eV of the overlap.", "Doping only moves the Fermi level in the static crystal's bands, which is crude at 10²¹ per cm³. Phonon drag and polarons are left out, and whether the crystal can be so doped or so heated isn't calculated.", "The remaining notes are on the crystal's structure and ground state.", "Without spin–orbit coupling, the gap in r²SCAN+rVV10 of a compound of Pb, Bi or Po can be far wider than the real one, as it is in PbTe and Bi₂Te₃.", "With spin–orbit coupling a gap in r²SCAN+rVV10 is usually too narrow, so it needn't be nearer the real one than the gap without."], "caution": "Some of these results are doubtful; see the notes after them.", "structure": {"cell": {"a": 4.69, "c": 15.036}, "sites": [["Ca", "1a", 0, 0, 0], ["Mg", "1b", 0, 0, 0.5], ["Mg", "2d", "1/3", "2/3", 0.1919], ["Mg", "2d", "1/3", "2/3", 0.6795], ["Bi", "2d", "1/3", "2/3", 0.3911], ["Bi", "2d", "1/3", "2/3", 0.8766]], "relaxed_in": "r²SCAN+rVV10", "starting_structure": "a calculated one, made by putting other elements into a structure from the Materials Project or the Crystallography Open Database and relaxing it with the learned potential PET-OMat"}, "values": {"net_doping_per_cm3": [1e+18, 1e+19, 1e+20, 1e+21], "seebeck_coefficient_microvolt_per_K": {"300 K": [-65, -100, -116, -16], "600 K": [-75, -90, -141, -33], "900 K": [-74, -83, -131, -51]}, "seebeck_coefficient_with_scattering_by_density_of_states_microvolt_per_K": {"300 K": [33, 24, -66, -12], "600 K": [6, 0, -63, -24], "900 K": [-13, -18, -60, -32]}, "seebeck_coefficient_by_axis_microvolt_per_K": {"a": {"300 K": [-171, -189, -128, -17], "600 K": [-150, -161, -167, -34], "900 K": [-132, -139, -164, -52]}, "c": {"300 K": [52, 36, -55, -9], "600 K": [59, 53, -18, -22], "900 K": [66, 62, 17, -40]}}, "conductivity_over_relaxation_time_1e18_per_ohm_m_s": {"300 K": [2.8, 3.1, 9.9, 77], "600 K": [6.0, 6.2, 11, 75], "900 K": [9.7, 9.9, 14, 74]}, "conductivity_over_relaxation_time_by_axis_1e18_per_ohm_m_s": {"a": {"300 K": [2.2, 2.8, 13, 110], "600 K": [5.8, 6.2, 14, 100], "900 K": [10, 11, 17, 100]}, "c": {"300 K": [4.0, 3.7, 4.7, 16], "600 K": [6.4, 6.2, 5.7, 16], "900 K": [8.5, 8.3, 7.4, 16]}}, "undoped_seebeck_coefficient_microvolt_per_K": {"300 K": -60, "600 K": -73, "900 K": -73}, "undoped_seebeck_coefficient_with_scattering_by_density_of_states_microvolt_per_K": {"300 K": 34, "600 K": 7, "900 K": -13}, "undoped_seebeck_coefficient_by_axis_microvolt_per_K": {"a": {"300 K": -167, "600 K": -148, "900 K": -131}, "c": {"300 K": 53, "600 K": 60, "900 K": 66}}, "undoped_conductivity_over_relaxation_time_1e18_per_ohm_m_s": {"300 K": 2.8, "600 K": 5.9, "900 K": 9.7}, "undoped_conductivity_over_relaxation_time_by_axis_1e18_per_ohm_m_s": {"a": {"300 K": 2.2, "600 K": 5.7, "900 K": 10}, "c": {"300 K": 4.1, "600 K": 6.4, "900 K": 8.6}}, "undoped_carriers_of_each_sign_per_cm3": {"300 K": 1.3e+19, "600 K": 3.4e+19, "900 K": 6.3e+19}, "fermi_level_above_the_conduction_band_bottom_eV": {"300 K": [-0.01, 0.0, 0.06, 0.4], "600 K": [-0.03, -0.03, 0.04, 0.4], "900 K": [-0.05, -0.04, 0.02, 0.39]}, "conductivity_mass_in_electron_masses": {"300 K": [0.27, 0.27, 0.29, 0.37], "600 K": [0.3, 0.3, 0.31, 0.37], "900 K": [0.32, 0.32, 0.32, 0.38]}, "seebeck_mass_in_electron_masses": {"300 K": [1.0, 1.0, 1.0, 0.54], "600 K": [0.94, 0.94, 0.92, 0.55], "900 K": [0.85, 0.85, 0.83, 0.58]}, "highest_power_factor_over_relaxation_time_1e10_W_per_m_K2_s": {"300 K": 13, "600 K": 27, "900 K": 38}, "doping_at_that_power_factor_per_cm3": {"300 K": 1e+20, "600 K": 2e+20, "900 K": 3e+20}, "seebeck_coefficient_at_that_power_factor_microvolt_per_K": {"300 K": -112, "600 K": -120, "900 K": -117}, "overlap_of_these_bands_eV": 0.05}, "ground_state": {"method": "r²SCAN+rVV10", "program": "dft", "energy_above_hull_meV_per_atom": 1, "magnetic_order": "none"}, "notes_on_the_results": {"notes": ["The bands are r²SCAN's, corrected by a fit to HSE06's own levels at 37 k-points. Near the edges the fit misses a point that is left out of it by about 6 meV, on average.", "The bands have an overlap of 0.05 eV, against a gap of 0.02 eV in r²SCAN with spin–orbit coupling. A narrow gap or an overlap can change much with the method, and these results with it.", "The sums count the calculated bands' states within 1.2 eV of the band edges, with BoltzTraP2's limit on the Fermi function's argument (fd._FD_XMAX) set to 60. For the second set, our script finds the mean squared velocity at each energy in bins of 0.005 meV, on up to eight randomly shifted k-meshes.", "BoltzTraP2 interpolated the bands from 426 k-points that symmetry leaves distinct, and misses further points near the edges by about 1 meV. The crystal's lattice planes lie up to 15.0 Å apart, so each k-point near a band edge was put on a line of 12 across the zone, at right angles to those planes. As a check, the sums were repeated with lines of half as many, and with a Fourier series that is smoother from one line to the next, and on a coarser mesh of the interpolated bands, each time with other random shifts. That changes the given tables of Seebeck coefficients and conductivities by 5% or less, with a coefficient's size taken as at least 86 μV/K and at most 500.", "The undoped crystal's own electrons and holes change the coefficient by 10 μV/K or more up to 10¹⁹ per cm³ at 300 K, up to 10²⁰ at 600 K and up to 10²⁰ at 900 K, and the second set's often at heavier doping and lower temperature too. Those values hang on the overlap, and on giving electrons and holes the same relaxation time.", "The undoped values hang on the overlap, and the coefficient above all on the assumption that electrons and holes have the same relaxation time. At 300 and 600 K the two sets disagree even in its sign, so the bands alone don't settle it."]}, "run_times": {"this_property": ["r²SCAN single point, 2 runs (10 atoms): 7 s (36 k-points) and 12 s (192 k-points) on 4 vCPUs (AMD EPYC).", "r²SCAN single point with band energies (10 atoms, 98 k-points, bands at 70 k-points): 10 s on 16 vCPUs (AMD EPYC).", "r²SCAN single point with band energies, 3 runs (10 atoms, 98 k-points): from 9 s (bands at 5 k-points) to 12 s (bands at 21 k-points) on 4 vCPUs (AMD EPYC), summing to 33 s.", "r²SCAN+SOC single point with band energies, 6 runs (10 atoms, 72 k-points): from 9 s (bands at 4 k-points) to 48 s (bands at 108 k-points) on 16 vCPUs (Intel Xeon), summing to 2.3 min.", "Gaussian-process model of a hybrid's correction to the bands, 3 runs: 1 s each on 4 vCPUs (Intel Xeon), summing to 3 s.", "HSE06+SOC single point with band energies, 4 runs (10 atoms, 36 k-points, light settings): from 1.9 min (bands at 9 k-points) to 2.3 min (bands at 6 k-points) on 32 vCPUs (Intel Xeon), summing to 8.2 min.", "r²SCAN+SOC single point with band energies, 2 runs (10 atoms, 72 k-points): 74 s (bands at 113 k-points) and 82 s (bands at 114 k-points) on 16 vCPUs (Intel Xeon).", "BoltzTraP2, band interpolation and Boltzmann transport, 4 runs (10 atoms, 8 bands): from 22 s to 45 s (both of those: 426 irreducible k-points) on 4 vCPUs (Intel Xeon), summing to 2.2 min.", "Together these used 5.9 vCPU-hours."]}}